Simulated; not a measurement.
{"formula": "CaTa2O6", "space_group": "Pnma", "property": "relaxed structure and ground state", "method": {"name": "PBE0", "program": "dft", "in_general": "The crystal is relaxed with density functional theory in a plane-wave PAW code, using PBE0, a hybrid functional with a quarter of exact exchange, with spin. DFT starts from a learned potential's guess (PET-MAD or PET-OMat) where that lies near the starting structure, and from the starting structure too where the guess goes far. A few collinear magnetic orders are tried wherever a moment survives, and the relaxation keeps the starting symmetry unless such an order lowers it. All this is at 0 K, for perfectly ordered crystals, without zero-point energy, spin–orbit coupling, a Hubbard U or long-range dispersion forces. Here r²SCAN relaxes each crystal first and searches its magnetic orders. PBE0 then relaxes it again on a coarser k-mesh, and its energy is corrected to the usual mesh by the change that r²SCAN shows between the two. In HSE06, where we tested it, that leaves an error of about 2 meV per atom in an insulator, and up to 20 in a metal. Where both functionals give a crystal no moments and a gap of over 0.15 eV, and r²SCAN shows that the coarser mesh displaces its structure, that is corrected in the same way."}, "values": {"volume_Å3_per_atom": 12.44, "density_g_per_cm3": 7.39, "formation_energy_eV_per_atom": -3.142, "band_gap_eV": 5.88, "least_direct_gap_eV": 5.88, "magnetic_order": "none"}, "structure": {"cell": {"a": 11.097, "b": 7.506, "c": 5.377}, "sites": [["Ca", "4c", 0.041, 0.25, 0.0421], ["Ta", "8d", 0.1409, 0.5052, 0.5372], ["O", "4c", 0.144, 0.25, 0.448], ["O", "4c", 0.3776, 0.25, 0.1589], ["O", "8d", 0.0232, 0.5395, 0.2719], ["O", "8d", 0.2135, 0.0595, 0.8666]], "relaxed_in": "PBE0", "starting_structure": "a measured one from the Crystallography Open Database", "before_relaxation": {"space_group": "Pnma", "cell": {"a": 11.068, "b": 7.505, "c": 5.378}, "sites": [["Ca", "4c", 0.042, 0.25, 0.04], ["Ta", "8d", 0.1412, 0.5056, 0.5376], ["O", "4c", 0.146, 0.25, 0.467], ["O", "4c", 0.378, 0.25, 0.162], ["O", "8d", 0.024, 0.535, 0.275], ["O", "8d", 0.213, 0.049, 0.883]]}}, "measured": ["Measured at an unlisted temperature: a = 11.068 Å, b = 7.505 Å and c = 5.378 Å (Acta Chemica Scandinavica, 1963; COD 9012587). The relaxed volume is 0.3% larger. In the measured cell, the relaxed fractional coordinates put every atom within 0.12 Å of its measured place."], "notes_on_the_results": {"notes": ["Relaxed CaTa₂O₆: space group Pnma, 36 atoms in the primitive cell, 12.44 Å³ per atom, 7.39 g/cm³", "Neighbours: Ca has 8 O at 2.42 to 2.57 Å. Ta has 6 O at 1.90 to 2.12 Å [TaO₆ octahedron, uneven bonds, angles 78 to 101°]. O1 has 2 Ta at 1.98 Å (152° apart) and 1 Ca at 2.46 Å. O2 has 2 Ta at 1.96 Å (139° apart) and 1 Ca at 2.42 Å. O3 has 2 Ta at 1.95 and 2.12 Å (102° apart) and 2 Ca at 2.42 and 2.51 Å. O4 has 2 Ta at 1.90 and 2.01 Å (136° apart) and 1 Ca at 2.57 Å. The shortest Ta–Ta distance is 3.15 Å, Ca–Ta 3.46 Å and Ca–Ca 3.89 Å.", "Formation energy: −3.142 eV per atom, from fcc Ca (space group Fm-3m), bcc Ta (space group Im-3m) and O₂ molecules.", "Magnetism: no moments.", "r²SCAN had relaxed the crystal to 12.40 Å³ per atom.", "Band gap (PBE0): 5.88 eV, direct, at Γ. On this structure r²SCAN's gap is 4.06 eV, and direct."]}, "run_times": {"this_calculation": ["The learned potential PET-MAD, first guess at the structure, which DFT may not use (36 atoms): 13 s on 4 vCPUs (AMD EPYC).", "r²SCAN single point, 3 runs (36 atoms): from 18 s (8 k-points) to 78 s (24 k-points, spin-polarised) on 4 vCPUs (Intel Xeon), summing to 2.1 min.", "r²SCAN single point (36 atoms, 96 k-points): 23 s on 16 vCPUs (Intel Xeon).", "r²SCAN relaxation (36 atoms, 24 k-points, 5 steps): 1.9 min on 4 vCPUs (Intel Xeon Platinum 8488C).", "PBE0 relaxation (36 atoms, 8 k-points, 6 steps): 4.0 min on 16 vCPUs (AMD EPYC).", "r²SCAN single point with band energies, 2 runs (36 atoms, 24 k-points): 9 s (bands at 11 k-points) and 19 s (bands at 57 k-points) on 16 vCPUs (AMD EPYC).", "PBE0 single point with band energies (36 atoms, 18 k-points, bands at 1 k-point): 2.3 min on 16 vCPUs (Intel Xeon).", "Together these used 2.2 vCPU-hours."]}}